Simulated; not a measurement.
{"formula": "Ag2Cu2O3", "space_group": "I4_1/amd", "property": "refractive index and optical absorption", "method": {"name": "r²SCAN by independent particles, moved to HSE06's gap, without excitons, local fields, phonons or spin–orbit coupling", "program": "dft", "known_error": "We have no test on magnets, and in our tests on 54 other crystals with direct gaps over 1.2 eV, it missed the refractive index measured below the gap by 3% on average."}, "notes": ["The onsets share the error of HSE06's gap. In our tests on nine magnetic oxides of copper, HSE06's gap was always wider than the measured one, by 1.4 eV on average.", "The remaining notes are on the crystal's structure and ground state.", "r²SCAN binds monovalent Cu in oxides too weakly against divalent Cu and the metal, by about 0.1 eV for each Cu atom in our test against measurement. So it makes Cu₂O unstable against CuO and Cu, though the real one is stable.", "r²SCAN can choose the wrong magnetic order, or give one to a crystal that really has none."], "caution": "Some of these results are doubtful; see the notes after them.", "structure": {"origin_choice": 2, "cell": {"a": 5.871, "c": 10.719}, "sites": [["Ag", "8c", 0, 0, 0], ["Cu", "8d", 0, 0, 0.5], ["O", "4b", 0, 0.25, 0.375], ["O", "8e", 0, 0.25, 0.1372]], "relaxed_in": "r²SCAN", "starting_structure": "a measured one from the Crystallography Open Database"}, "values": {"refractive_index_at_long_wavelengths": 2.56, "electronic_permittivity": 6.56, "refractive_index_at_589_nm": 2.88, "refractive_index_at_589_nm_by_polarisation": {"across c": 2.87, "along c": 2.9}, "birefringence_at_long_wavelengths": 0.067, "birefringence_at_589_nm": 0.05, "abbe_number": null, "onset_of_direct_absorption_at_1_per_μm_eV": 2.45, "onset_above_band_gap_eV": 0.18, "onset_of_direct_absorption_at_10_per_μm_eV": 2.65, "direct_absorption_at_589_nm_per_μm": 0, "efficiency_of_an_ideal_solar_cell_0.5_μm_thick_by_direct_absorption_percent": 13.3}, "ground_state": {"method": "r²SCAN", "program": "dft", "energy_above_hull_meV_per_atom": 8, "magnetic_order": "antiferromagnetic"}, "notes_on_the_results": {"notes": ["Every transition is moved up by 1.43 eV, which makes the least direct gap 2.30 eV, as in HSE06. The band gap in HSE06 is 2.27 eV, and without phonons nothing is absorbed between the two.", "The transition across r²SCAN's least direct gap is weak: its Kane energy 2|p|²/m is 0.02 eV, as a mean over polarisations (0.02 across c and 0.00 along c). The first transition at that point whose mean Kane energy is 1 eV or more lies 1.15 eV higher.", "The polarisations' onsets lie close together: their spread, from where one reaches 1 per μm to where all do, is 0.06 eV.", "Up to 9 eV, the mean ε₂, smoothed, has peaks of 7.3 at 3.0 eV, 6.4 at 4.5 eV and 7.0 at 7.0 eV.", "The mean index rises by 0.5799 from 656 to 486 nm, for an Abbe number of 3.3, which doesn't count, since the crystal absorbs at or near those wavelengths.", "Sunlight (AM1.5G) offers 9.4 mA/cm² above the band gap of 2.27 eV, of which a film 500 nm thick on a mirror, with no reflection at its front, absorbs 7.3. With only the radiative loss of a perfect absorber with that gap, a film's efficiency would be 13.3%. That is as uncertain as the absorption near the edge.", "The shift exceeds the gap that it corrects, so the strength of the absorption near the edge is uncertain. Where that absorption is strong, the index is uncertain too, even at long wavelengths. In a magnet one shift for all transitions is crude, and those within an ion's own shell, which colour many such crystals, are missing. Its magnetic order, with its orbitals, has less symmetry than the given structure, and so adds to any difference between polarisations. Domains, or warmth, would average that part out.", "The order of its spins splits polarisations that the given structure makes alike, so the spread of the onsets is unsure, and the birefringence may owe something to that order.", "The remaining notes are on the crystal's structure and ground state.", "In its magnetic order, a distortion strains the crystal by up to 0.9% and shifts atoms by up to 0.02 Å, which is averaged out in the structure that is given.", "Without a U, the gap in r²SCAN of a compound with moments on an open d shell can be several times too narrow."]}, "run_times": {"this_property": ["HSE06 single point with band energies (28 atoms, 3×3×3 k-mesh, bands at 1 k-point, spin-polarised): 2.8 min on 32 vCPUs (AMD EPYC).", "r²SCAN single point with independent-particle optics, 2 runs (28 atoms, 128 k-points, spin-polarised): 52 s (1 k-point for the optics, 36 empty bands) and 23 min (81 empty bands) on 16 vCPUs (AMD EPYC).", "Together these used 7.9 vCPU-hours."]}}